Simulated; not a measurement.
{"formula": "BaSrSn", "space_group": "Pnma", "property": "dielectric response", "method": {"name": "r²SCAN perturbation theory, at 0 K", "program": "dft", "known_error": "In our tests against measurements, in r²SCAN, electronic permittivities of main-group and closed-shell compounds were typically 4% too high (65 crystals), and static ones from 20 to 40 were 16% off (20, mostly measured at room temperature)."}, "notes": ["In our tests on crystals that have gaps under 1.5 eV and no Pb or Bi, the electronic permittivity was up to 40% off.", "The indices and the reflectance, at normal incidence, hold well below the gap and above the vibrations, and the polarisability is by Clausius and Mossotti's relation. A single permittivity is a mean over directions, and the single index and the reflectance follow from the mean electronic permittivity. The principal indices are listed lowest first, and the birefringence is their spread.", "Tensors have x along a and y in the plane of a and b, and a Born tensor is that of the atom at its site's listed position, with a row for each direction of the field.", "The listed frequencies are harmonic, at Γ and transverse, with each degenerate set given once. Stability away from Γ wasn't calculated.", "The values leave out spin–orbit coupling."], "caution": "Some of these results are doubtful; see the notes after them.", "values": {"static_permittivity": 27.7, "electronic_permittivity": 14.6, "ionic_permittivity": 13.1, "refractive_index": 3.82, "principal_refractive_indices": [3.69, 3.76, 4.005], "birefringence": 0.315, "reflectance_below_the_gap": 0.342, "electronic_polarisability_Å3_per_formula_unit": 24.4, "static_permittivity_tensor": [[26.8, 0, 0], [0, 32.5, 0], [0, 0, 23.6]], "electronic_permittivity_tensor": [[14.1, 0, 0], [0, 16.0, 0], [0, 0, 13.6]], "born_charges_e": [{"site": "Ba", "mean": 2.45, "tensor": [[2.36, 0, 0.1], [0, 2.77, 0], [0.13, 0, 2.22]]}, {"site": "Sr", "mean": 1.69, "tensor": [[1.69, 0, -0.11], [0, 1.62, 0], [-0.05, 0, 1.75]]}, {"site": "Sn", "mean": -4.14, "tensor": [[-4.05, 0, 0.06], [0, -4.39, 0], [-0.09, 0, -3.97]]}], "infrared_active_frequencies_cm-1": [48, 51, 65, 72, 76, 90, 94, 106, 106, 117, 120, 124], "permittivity_that_each_adds": [0.63, 0.67, 4.5, 2.0, 0.95, 0.78, 1.02, 0.47, 0.19, 0.99, 0.11, 0.74], "other_optical_frequencies_cm-1": [47, 49, 53, 59, 60, 60, 62, 65, 67, 72, 75, 79, 86, 98, 103, 109, 116, 121, 123, 123, 126], "highest_polar_longitudinal_frequency_cm-1": 137}, "structure": {"cell": {"a": 8.955, "b": 5.484, "c": 10.153}, "sites": [["Ba", "4c", 0.0228, 0.25, 0.1797], ["Sr", "4c", 0.1474, 0.25, 0.5754], ["Sn", "4c", 0.2643, 0.25, 0.8944]], "relaxed_in": "r²SCAN", "starting_structure": "a calculated one from the Alexandria database"}, "ground_state": {"method": "r²SCAN", "program": "dft", "energy_above_hull_meV_per_atom": 0, "magnetic_order": "none"}, "notes_on_the_results": {"notes": ["The k-mesh may be coarse for the vibrations. It wasn't refined further, since a small error in their forces would change the static permittivity by under 4%.", "The least direct gap is only 0.31 eV in r²SCAN, whose gaps are usually too narrow, so the electronic permittivity and the figures that grow with it may be too large. In our tests r²SCAN's ε∞ was 7% above measurement in GaAs, but 29% in Cu₂O, whose band edge has d states.", "Of the 13.1 that the ions add to the mean permittivity, 4.50 comes from the vibration at 65 cm⁻¹ (kinetic energy 57% Ba and 37% Sn) and 2.00 from that at 72 cm⁻¹ (54% Ba, 29% Sn and 17% Sr). The lowest vibration that adds 0.1 or more is at 48 cm⁻¹ (85% Ba), and adds 0.63. The polar vibrations' mean frequency, weighted by what each adds and taken over inverse squares, is 72 cm⁻¹.", "The lowest optical vibration's kinetic energy is 69% Ba and 23% Sn, and the highest one's 78% Sr and 15% Sn.", "The structure's symmetry forbids piezoelectricity.", "The remaining notes are on the crystal's structure and ground state.", "In r²SCAN, a gap as narrow as this crystal's is often half the real one, or less."]}, "run_times": {"this_property": ["r²SCAN DFPT Γ-point phonons, permittivity and Born charges with their ground state (12 atoms, 90 k-points, further k-points of its own for the field's response): 4.3 min on 16 vCPUs (Intel Xeon)."]}}